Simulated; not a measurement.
{"material": "amorphous La₀.₈Be₀.₂O₁.₄ on GaN", "family": "amorphous insulators on GaN and silicon carbide", "design": {"channel": "GaN", "host": "La", "guest": "Be", "share": 0.2, "nitrogen": 0}, "what": "one periodic stack of amorphous La₀.₈Be₀.₂O₁.₄ and GaN(0001), with two interfaces", "formula": "Be9Ga120La36H18N120O72", "method": "Quenched from the melt with the learned potential PET-MAD, and partly relaxed in r²SCAN with the channel's inner planes held. The barriers use this stack's line-up, HSE06 edges for the channel, and dielectric-dependent PBE0 edges for the vibrating glass. The channel is two mirrored halves, whose backs are capped with hydrogen and face each other across a gap.", "check_against_measurements": {"summary": "Barriers for holes were compared with 18 photoemission values from three groups, mostly of simple oxides on GaN. A change of insulator within one group's values was 0.63 eV off, against 1.03 eV for predicting no change, but among the metal oxides alone it was hardly better than predicting no change. Barriers for electrons failed the same check (1.6 eV off, no better than no change), and oxynitrides, the interface's own dipole and the other properties are unchecked.", "properties": {"barrier for holes": {"bar": "missed, with an error in a change of 0.63 eV, where 0.5 was allowed and predicting no change gives 1.03", "least_change_taken_as_resolved": "0.65 eV"}}, "failed": {"barrier for electrons": "an error in a change of 1.63 eV, against a bar of 0.50 and 1.60 for predicting no change"}}, "known_limit": "Against 12 measured cases on GaN and SiC, ten of this method's conduction edges were within about 0.8 eV, as often high as low. MgO's was about 3 eV too low, and that of an oxide of Al and Ti 1.5 eV too high. So a change in the barrier for electrons between insulators was no better than predicting none.", "caveats": ["By our own rule, a cell is partly crystallised if its cations' strongest Bragg peak is over half a perfect crystal's. Glassy ones have 0.15 to 0.4 of it, and some lie between.", "The hybrid's gaps of these glasses can miss those of real films by about 2 eV either way. Silica's is 9.9 eV against a measured 8.9 (Afanas'ev and Stesmans, 2000), and MgO's barriers on GaN are 2.3 eV for holes and 0.1 for electrons, against a measured 1.2 and 2.8 (Supardan and colleagues, 2019)."], "against_photoemission": "This very pair wasn't compared. In the check's La₂O₃ on GaN, the barrier for holes is 0.97 eV below one group's measured value. This design may miss by another amount.", "quench_ps": 13.8, "partly_crystallised": false, "strongest_bragg_peak_of_the_cations": 0.251, "barriers_ev": {"electrons": 1.441, "holes": 0.64}, "r2scan_gap_at_one_k_point_ev": 2.373, "largest_force_left_ev_angstrom": 0.043, "structure_from_learned_potential": {"lattice_angstrom": [[9.567, 5.524, 0.0], [-9.567, 5.524, 0.0], [0.0, 0.0, 48.366]], "sites_fractional": [["Ga", 0.9941, 0.4984, 0.5833], ["Ga", 0.1676, 0.8344, 0.5719], ["Ga", 0.0077, 0.001, 0.5809], ["Ga", 0.1594, 0.3206, 0.5795], ["Ga", 0.3387, 0.6754, 0.5812], ["Ga", 0.3365, 0.1697, 0.5796], ["Ga", 0.5055, 0.5007, 0.5805], ["Ga", 0.671, 0.8359, 0.5824], ["Ga", 0.5049, 0.0031, 0.5776], ["Ga", 0.6676, 0.3329, 0.5774], ["Ga", 0.8324, 0.6652, 0.5797], ["Ga", 0.8328, 0.1697, 0.5809], ["N", 0.1649, 0.664, 0.5682], ["N", 0.335, 0.001, 0.5661], ["N", 0.1686, 0.1631, 0.5652], ["N", 0.3311, 0.4993, 0.5694], ["N", 0.5047, 0.8349, 0.5667], ["N", 0.5016, 0.3343, 0.5659], ["N", 0.6688, 0.67, 0.567], ["N", 0.8395, 0.0037, 0.5685], ["N", 0.6704, 0.1684, 0.5649], ["N", 0.8354, 0.5013, 0.5661], ["N", 0.999, 0.8319, 0.5664], ["N", 0.9999, 0.3368, 0.568], ["Ga", 0.1661, 0.6633, 0.5262], ["Ga", 0.3355, 0.0024, 0.5251], ["Ga", 0.1666, 0.1661, 0.5258], ["Ga", 0.3331, 0.4995, 0.5275], ["Ga", 0.5012, 0.833, 0.5264], ["Ga", 0.5003, 0.3339, 0.526], ["Ga", 0.6666, 0.6673, 0.5267], ["Ga", 0.8338, 0.0006, 0.5274], ["Ga", 0.6682, 0.1674, 0.5254], ["Ga", 0.8343, 0.5004, 0.5262], ["Ga", 0.9975, 0.8333, 0.5254], ["Ga", 0.9994, 0.3338, 0.5271], ["N", 0.0, 0.5, 0.5132], ["N", 0.1667, 0.8333, 0.5132], ["N", 0.0, 0.0, 0.5132], ["N", 0.1667, 0.3333, 0.5132], ["N", 0.3333, 0.6667, 0.5132], ["N", 0.3333, 0.1667, 0.5132], ["N", 0.5, 0.5, 0.5132], ["N", 0.6667, 0.8333, 0.5132], ["N", 0.5, 0.0, 0.5132], ["N", 0.6667, 0.3333, 0.5132], ["N", 0.8333, 0.6667, 0.5132], ["N", 0.8333, 0.1667, 0.5132], ["Ga", 0.0, 0.5, 0.4727], ["Ga", 0.1667, 0.8333, 0.4727], ["Ga", 0.0, 0.0, 0.4727], ["Ga", 0.1667, 0.3333, 0.4727], ["Ga", 0.3333, 0.6667, 0.4727], ["Ga", 0.3333, 0.1667, 0.4727], ["Ga", 0.5, 0.5, 0.4727], ["Ga", 0.6667, 0.8333, 0.4727], ["Ga", 0.5, 0.0, 0.4727], ["Ga", 0.6667, 0.3333, 0.4727], ["Ga", 0.8333, 0.6667, 0.4727], ["Ga", 0.8333, 0.1667, 0.4727], ["N", 0.1667, 0.6667, 0.4595], ["N", 0.3333, 1.0, 0.4595], ["N", 0.1667, 0.1667, 0.4595], ["N", 0.3333, 0.5, 0.4595], ["N", 0.5, 0.8333, 0.4595], ["N", 0.5, 0.3333, 0.4595], ["N", 0.6667, 0.6667, 0.4595], ["N", 0.8333, 1.0, 0.4595], ["N", 0.6667, 0.1667, 0.4595], ["N", 0.8333, 0.5, 0.4595], ["N", 0.0, 0.8333, 0.4595], ["N", 1.0, 0.3333, 0.4595], ["Ga", 0.1667, 0.6667, 0.419], ["Ga", 0.3333, 1.0, 0.419], ["Ga", 0.1667, 0.1667, 0.419], ["Ga", 0.3333, 0.5, 0.419], ["Ga", 0.5, 0.8333, 0.419], ["Ga", 0.5, 0.3333, 0.419], ["Ga", 0.6667, 0.6667, 0.419], ["Ga", 0.8333, 1.0, 0.419], ["Ga", 0.6667, 0.1667, 0.419], ["Ga", 0.8333, 0.5, 0.419], ["Ga", 0.0, 0.8333, 0.419], ["Ga", 1.0, 0.3333, 0.419], ["N", 0.0, 0.5, 0.4058], ["N", 0.1667, 0.8333, 0.4058], ["N", 0.0, 0.0, 0.4058], ["N", 0.1667, 0.3333, 0.4058], ["N", 0.3333, 0.6667, 0.4058], ["N", 0.3333, 0.1667, 0.4058], ["N", 0.5, 0.5, 0.4058], ["N", 0.6667, 0.8333, 0.4058], ["N", 0.5, 0.0, 0.4058], ["N", 0.6667, 0.3333, 0.4058], ["N", 0.8333, 0.6667, 0.4058], ["N", 0.8333, 0.1667, 0.4058], ["Ga", 0.0, 0.5, 0.3653], ["Ga", 0.1667, 0.8333, 0.3653], ["Ga", 0.0, 0.0, 0.3653], ["Ga", 0.1667, 0.3333, 0.3653], ["Ga", 0.3333, 0.6667, 0.3653], ["Ga", 0.3333, 0.1667, 0.3653], ["Ga", 0.5, 0.5, 0.3653], ["Ga", 0.6667, 0.8333, 0.3653], ["Ga", 0.5, 0.0, 0.3653], ["Ga", 0.6667, 0.3333, 0.3653], ["Ga", 0.8333, 0.6667, 0.3653], ["Ga", 0.8333, 0.1667, 0.3653], ["N", 0.1667, 0.6667, 0.3521], ["N", 0.3333, 1.0, 0.3521], ["N", 0.1667, 0.1667, 0.3521], ["N", 0.3333, 0.5, 0.3521], ["N", 0.5, 0.8333, 0.3521], ["N", 0.5, 0.3333, 0.3521], ["N", 0.6667, 0.6667, 0.3521], ["N", 0.8333, 1.0, 0.3521], ["N", 0.6667, 0.1667, 0.3521], ["N", 0.8333, 0.5, 0.3521], ["N", 0.0, 0.8333, 0.3521], ["N", 1.0, 0.3333, 0.3521], ["H", 0.3333, 1.0, 0.331], ["H", 0.1667, 0.1667, 0.331], ["H", 0.3333, 0.5, 0.331], ["H", 0.5, 0.8333, 0.331], ["H", 0.6667, 0.6667, 0.331], ["H", 0.6667, 0.1667, 0.331], ["H", 0.8333, 0.5, 0.331], ["H", 0.0, 0.8333, 0.331], ["H", 1.0, 0.3333, 0.331], ["Ga", 0.0029, 0.4989, 0.0032], ["Ga", 0.1762, 0.8439, 0.9999], ["Ga", 0.992, 0.9908, 0.9981], ["Ga", 0.169, 0.3279, 0.0007], ["Ga", 0.3325, 0.6646, 0.9981], ["Ga", 0.3343, 0.1667, 0.0013], ["Ga", 0.503, 0.4994, 0.0075], ["Ga", 0.6635, 0.825, 0.9958], ["Ga", 0.5125, 0.9942, 0.0011], ["Ga", 0.6599, 0.3233, 0.0019], ["Ga", 0.8419, 0.6601, 0.999], ["Ga", 0.8356, 0.1691, 0.0016], ["N", 0.1698, 0.6708, 0.0129], ["N", 0.3462, 0.0047, 0.0135], ["N", 0.1614, 0.1581, 0.0131], ["N", 0.3338, 0.4979, 0.0127], ["N", 0.5007, 0.8222, 0.0131], ["N", 0.4988, 0.3322, 0.0153], ["N", 0.674, 0.6654, 0.0119], ["N", 0.8272, 0.9943, 0.0116], ["N", 0.6699, 0.1641, 0.015], ["N", 0.8308, 0.4916, 0.0138], ["N", 0.0022, 0.8313, 0.0127], ["N", 0.0054, 0.3323, 0.0149], ["Ga", 0.1679, 0.6682, 0.0535], ["Ga", 0.3353, 0.0004, 0.0538], ["Ga", 0.1651, 0.1648, 0.0535], ["Ga", 0.3315, 0.5002, 0.0543], ["Ga", 0.5006, 0.8316, 0.0533], ["Ga", 0.4998, 0.3317, 0.0554], ["Ga", 0.67, 0.6695, 0.0537], ["Ga", 0.8324, 0.9989, 0.0528], ["Ga", 0.667, 0.1659, 0.0546], ["Ga", 0.8328, 0.4993, 0.054], ["Ga", 0.0008, 0.8337, 0.0533], ["Ga", 0.0003, 0.3327, 0.0546], ["N", 0.0, 0.5, 0.0669], ["N", 0.1667, 0.8333, 0.0669], ["N", 0.0, 0.0, 0.0669], ["N", 0.1667, 0.3333, 0.0669], ["N", 0.3333, 0.6667, 0.0669], ["N", 0.3333, 0.1667, 0.0669], ["N", 0.5, 0.5, 0.0669], ["N", 0.6667, 0.8333, 0.0669], ["N", 0.5, 0.0, 0.0669], ["N", 0.6667, 0.3333, 0.0669], ["N", 0.8333, 0.6667, 0.0669], ["N", 0.8333, 0.1667, 0.0669], ["Ga", 0.0, 0.5, 0.1074], ["Ga", 0.1667, 0.8333, 0.1074], ["Ga", 0.0, 0.0, 0.1074], ["Ga", 0.1667, 0.3333, 0.1074], ["Ga", 0.3333, 0.6667, 0.1074], ["Ga", 0.3333, 0.1667, 0.1074], ["Ga", 0.5, 0.5, 0.1074], ["Ga", 0.6667, 0.8333, 0.1074], ["Ga", 0.5, 0.0, 0.1074], ["Ga", 0.6667, 0.3333, 0.1074], ["Ga", 0.8333, 0.6667, 0.1074], ["Ga", 0.8333, 0.1667, 0.1074], ["N", 0.1667, 0.6667, 0.1206], ["N", 0.3333, 1.0, 0.1206], ["N", 0.1667, 0.1667, 0.1206], ["N", 0.3333, 0.5, 0.1206], ["N", 0.5, 0.8333, 0.1206], ["N", 0.5, 0.3333, 0.1206], ["N", 0.6667, 0.6667, 0.1206], ["N", 0.8333, 1.0, 0.1206], ["N", 0.6667, 0.1667, 0.1206], ["N", 0.8333, 0.5, 0.1206], ["N", 0.0, 0.8333, 0.1206], ["N", 1.0, 0.3333, 0.1206], ["Ga", 0.1667, 0.6667, 0.1611], ["Ga", 0.3333, 1.0, 0.1611], ["Ga", 0.1667, 0.1667, 0.1611], ["Ga", 0.3333, 0.5, 0.1611], ["Ga", 0.5, 0.8333, 0.1611], ["Ga", 0.5, 0.3333, 0.1611], ["Ga", 0.6667, 0.6667, 0.1611], ["Ga", 0.8333, 1.0, 0.1611], ["Ga", 0.6667, 0.1667, 0.1611], ["Ga", 0.8333, 0.5, 0.1611], ["Ga", 0.0, 0.8333, 0.1611], ["Ga", 1.0, 0.3333, 0.1611], ["N", 0.0, 0.5, 0.1743], ["N", 0.1667, 0.8333, 0.1743], ["N", 0.0, 0.0, 0.1743], ["N", 0.1667, 0.3333, 0.1743], ["N", 0.3333, 0.6667, 0.1743], ["N", 0.3333, 0.1667, 0.1743], ["N", 0.5, 0.5, 0.1743], ["N", 0.6667, 0.8333, 0.1743], ["N", 0.5, 0.0, 0.1743], ["N", 0.6667, 0.3333, 0.1743], ["N", 0.8333, 0.6667, 0.1743], ["N", 0.8333, 0.1667, 0.1743], ["Ga", 0.0, 0.5, 0.2148], ["Ga", 0.1667, 0.8333, 0.2148], ["Ga", 0.0, 0.0, 0.2148], ["Ga", 0.1667, 0.3333, 0.2148], ["Ga", 0.3333, 0.6667, 0.2148], ["Ga", 0.3333, 0.1667, 0.2148], ["Ga", 0.5, 0.5, 0.2148], ["Ga", 0.6667, 0.8333, 0.2148], ["Ga", 0.5, 0.0, 0.2148], ["Ga", 0.6667, 0.3333, 0.2148], ["Ga", 0.8333, 0.6667, 0.2148], ["Ga", 0.8333, 0.1667, 0.2148], ["N", 0.1667, 0.6667, 0.228], ["N", 0.3333, 1.0, 0.228], ["N", 0.1667, 0.1667, 0.228], ["N", 0.3333, 0.5, 0.228], ["N", 0.5, 0.8333, 0.228], ["N", 0.5, 0.3333, 0.228], ["N", 0.6667, 0.6667, 0.228], ["N", 0.8333, 1.0, 0.228], ["N", 0.6667, 0.1667, 0.228], ["N", 0.8333, 0.5, 0.228], ["N", 0.0, 0.8333, 0.228], ["N", 1.0, 0.3333, 0.228], ["H", 0.3333, 1.0, 0.2491], ["H", 0.1667, 0.1667, 0.2491], ["H", 0.3333, 0.5, 0.2491], ["H", 0.5, 0.8333, 0.2491], ["H", 0.6667, 0.6667, 0.2491], ["H", 0.6667, 0.1667, 0.2491], ["H", 0.8333, 0.5, 0.2491], ["H", 0.0, 0.8333, 0.2491], ["H", 1.0, 0.3333, 0.2491], ["La", 0.5434, 0.1976, 0.7376], ["O", 0.102, 0.0943, 0.7188], ["O", 0.3168, 0.1278, 0.9041], ["O", 0.682, 0.331, 0.6157], ["Be", 0.9635, 0.5301, 0.7877], ["La", 0.222, 0.4919, 0.7695], ["O", 0.8366, 0.7422, 0.853], ["O", 0.5623, 0.9913, 0.9642], ["La", 0.8929, 0.2371, 0.7363], ["O", 0.5248, 0.0379, 0.6144], ["O", 0.0371, 0.7788, 0.9037], ["O", 0.7057, 0.1581, 0.8074], ["O", 0.2865, 1.0, 0.7447], ["O", 0.451, 0.4798, 0.6715], ["Be", 0.7261, 0.2311, 0.8807], ["O", 0.2212, 0.6508, 0.8018], ["O", 0.7442, 0.6984, 0.7362], ["O", 0.1507, 0.2931, 0.7957], ["O", 0.9754, 0.4044, 0.7769], ["La", 0.4632, 0.6941, 0.923], ["O", 0.9721, 0.1345, 0.908], ["O", 0.0159, 0.4812, 0.9651], ["O", 0.4277, 0.2113, 0.699], ["O", 0.0005, 0.4789, 0.9055], ["La", 0.2471, 0.9118, 0.8772], ["O", 0.7815, 0.3403, 0.7139], ["O", 0.6926, 0.8461, 0.9001], ["Be", 0.8035, 0.489, 0.6266], ["O", 0.2808, 0.8654, 0.6653], ["Be", 0.1198, 0.5168, 0.698], ["La", 0.1217, 0.3718, 0.8865], ["O", 0.7056, 0.34, 0.8636], ["O", 0.895, 0.0415, 0.7596], ["O", 0.3867, 0.7244, 0.842], ["La", 0.2213, 0.9974, 0.6953], ["O", 0.6534, 0.0695, 0.7442], ["La", 0.2695, 0.2012, 0.8275], ["La", 0.8342, 0.7584, 0.9277], ["O", 0.3622, 0.4711, 0.901], ["O", 0.0955, 0.486, 0.8487], ["O", 0.8092, 0.1733, 0.6194], ["O", 0.4004, 0.0859, 0.8455], ["O", 0.2123, 0.8842, 0.9627], ["La", 0.6775, 0.6598, 0.6515], ["La", 0.4944, 0.8965, 0.6502], ["Be", 0.6624, 0.1739, 0.6257], ["O", 0.6167, 0.287, 0.9653], ["O", 0.9646, 0.9718, 0.9599], ["Be", 0.0165, 0.3422, 0.9617], ["O", 0.6609, 0.1898, 0.9104], ["O", 0.1365, 0.2703, 0.6169], ["O", 0.4689, 0.6629, 0.7913], ["O", 0.7649, 0.49, 0.6594], ["O", 0.9649, 0.5035, 0.6217], ["O", 0.4759, 0.401, 0.8452], ["La", 0.2423, 0.8693, 0.7846], ["La", 0.1529, 0.1447, 0.9364], ["La", 0.4958, 0.2899, 0.6526], ["La", 0.5552, 0.5295, 0.7619], ["La", 0.908, 0.7451, 0.8091], ["O", 0.0046, 0.6672, 0.7707], ["La", 0.5652, 0.6505, 0.8383], ["O", 0.3506, 0.8312, 0.9093], ["O", 0.3459, 0.7011, 0.6193], ["La", 0.56, 0.0008, 0.8415], ["O", 0.0726, 0.1954, 0.8516], ["O", 0.8649, 0.2178, 0.9636], ["O", 0.4154, 0.2451, 0.7887], ["O", 0.6581, 0.7918, 0.9577], ["O", 0.6315, 0.1596, 0.6588], ["La", 0.5105, 0.3509, 0.8889], ["La", 0.9228, 0.5718, 0.8681], ["O", 0.5124, 0.5008, 0.6184], ["La", 0.2983, 0.4831, 0.6358], ["Be", 0.1838, 0.1466, 0.6289], ["La", 0.1426, 0.6893, 0.9377], ["O", 0.3277, 0.3763, 0.7445], ["O", 0.8344, 0.6455, 0.6174], ["La", 0.6697, 0.9422, 0.7792], ["O", 0.4536, 0.8962, 0.7985], ["O", 0.1265, 0.4476, 0.725], ["La", 0.6352, 0.3444, 0.8127], ["O", 0.1306, 0.7435, 0.8435], ["O", 0.0414, 0.998, 0.6185], ["La", 0.8721, 0.9844, 0.8663], ["O", 0.7184, 0.5285, 0.9087], ["O", 0.1439, 0.324, 0.9624], ["O", 0.1984, 0.163, 0.6619], ["O", 0.1189, 0.9746, 0.8025], ["La", 0.7508, 0.0347, 0.9332], ["O", 0.7822, 0.1448, 0.8656], ["O", 0.1599, 0.4647, 0.6722], ["La", 0.8907, 0.0462, 0.6446], ["La", 0.8711, 0.5764, 0.7277], ["La", 0.2412, 0.3267, 0.6983], ["La", 0.0511, 0.7095, 0.6525], ["La", 0.4372, 0.0742, 0.9419], ["O", 0.33, 0.1769, 0.6169], ["La", 0.8573, 0.9166, 0.7125], ["O", 0.8665, 0.6365, 0.9619], ["O", 0.9114, 0.1663, 0.6896], ["O", 0.671, 0.5863, 0.8045], ["La", 0.9511, 0.2865, 0.8204], ["La", 0.1713, 0.1371, 0.7632], ["O", 0.0287, 0.5833, 0.6927], ["Be", 0.3879, 0.7321, 0.8081], ["O", 0.8836, 0.5114, 0.8156], ["O", 0.9667, 0.8154, 0.6853], ["O", 0.7097, 0.8668, 0.6746], ["O", 0.7095, 0.8995, 0.8281], ["Be", 0.1985, 0.6438, 0.8356], ["O", 0.6806, 0.4165, 0.7593], ["O", 0.3343, 0.1884, 0.9642], ["La", 0.8609, 0.3355, 0.6683], ["O", 0.6845, 0.8451, 0.6203], ["O", 0.3259, 0.6594, 0.9602], ["La", 0.7992, 0.4069, 0.9382]]}, "structure_after_r2scan": {"lattice_angstrom": [[9.567, 5.524, 0.0], [-9.567, 5.524, 0.0], [0.0, 0.0, 48.366]], "sites_fractional": [["Ga", 0.9899, 0.4993, 0.5836], ["Ga", 0.1661, 0.835, 0.5726], ["Ga", 0.005, 0.0014, 0.5806], ["Ga", 0.1574, 0.3216, 0.5796], ["Ga", 0.338, 0.6767, 0.5812], ["Ga", 0.3337, 0.1698, 0.5801], ["Ga", 0.5014, 0.5008, 0.5811], ["Ga", 0.67, 0.8363, 0.5824], ["Ga", 0.5029, 0.0027, 0.5778], ["Ga", 0.6644, 0.3324, 0.5776], ["Ga", 0.828, 0.6649, 0.5795], ["Ga", 0.8304, 0.1699, 0.5818], ["N", 0.163, 0.6644, 0.5682], ["N", 0.3333, 0.0018, 0.5661], ["N", 0.1669, 0.164, 0.5651], ["N", 0.3285, 0.4999, 0.5691], ["N", 0.504, 0.8357, 0.5666], ["N", 0.4987, 0.3347, 0.5662], ["N", 0.6646, 0.6693, 0.5667], ["N", 0.8375, 0.0048, 0.5683], ["N", 0.6688, 0.1688, 0.565], ["N", 0.832, 0.5011, 0.5659], ["N", 0.9969, 0.8317, 0.5664], ["N", 0.997, 0.3373, 0.5683], ["Ga", 0.1657, 0.6634, 0.5265], ["Ga", 0.3352, 0.0025, 0.5255], ["Ga", 0.1666, 0.1663, 0.5259], ["Ga", 0.3328, 0.4996, 0.5277], ["Ga", 0.5014, 0.8332, 0.5266], ["Ga", 0.4999, 0.3341, 0.5263], ["Ga", 0.6658, 0.6672, 0.5268], ["Ga", 0.8335, 0.0009, 0.5276], ["Ga", 0.6682, 0.1675, 0.5258], ["Ga", 0.8338, 0.5002, 0.5264], ["Ga", 0.9974, 0.8333, 0.5257], ["Ga", 0.9988, 0.3338, 0.5275], ["N", 0.0, 0.5, 0.5132], ["N", 0.1667, 0.8333, 0.5132], ["N", 0.0, 0.0, 0.5132], ["N", 0.1667, 0.3333, 0.5132], ["N", 0.3333, 0.6667, 0.5132], ["N", 0.3333, 0.1667, 0.5132], ["N", 0.5, 0.5, 0.5132], ["N", 0.6667, 0.8333, 0.5132], ["N", 0.5, 0.0, 0.5132], ["N", 0.6667, 0.3333, 0.5132], ["N", 0.8333, 0.6667, 0.5132], ["N", 0.8333, 0.1667, 0.5132], ["Ga", 0.0, 0.5, 0.4727], ["Ga", 0.1667, 0.8333, 0.4727], ["Ga", 0.0, 0.0, 0.4727], ["Ga", 0.1667, 0.3333, 0.4727], ["Ga", 0.3333, 0.6667, 0.4727], ["Ga", 0.3333, 0.1667, 0.4727], ["Ga", 0.5, 0.5, 0.4727], ["Ga", 0.6667, 0.8333, 0.4727], ["Ga", 0.5, 0.0, 0.4727], ["Ga", 0.6667, 0.3333, 0.4727], ["Ga", 0.8333, 0.6667, 0.4727], ["Ga", 0.8333, 0.1667, 0.4727], ["N", 0.1667, 0.6667, 0.4595], ["N", 0.3333, 1.0, 0.4595], ["N", 0.1667, 0.1667, 0.4595], ["N", 0.3333, 0.5, 0.4595], ["N", 0.5, 0.8333, 0.4595], ["N", 0.5, 0.3333, 0.4595], ["N", 0.6667, 0.6667, 0.4595], ["N", 0.8333, 1.0, 0.4595], ["N", 0.6667, 0.1667, 0.4595], ["N", 0.8333, 0.5, 0.4595], ["N", 0.0, 0.8333, 0.4595], ["N", 1.0, 0.3333, 0.4595], ["Ga", 0.1667, 0.6667, 0.419], ["Ga", 0.3333, 1.0, 0.419], ["Ga", 0.1667, 0.1667, 0.419], ["Ga", 0.3333, 0.5, 0.419], ["Ga", 0.5, 0.8333, 0.419], ["Ga", 0.5, 0.3333, 0.419], ["Ga", 0.6667, 0.6667, 0.419], ["Ga", 0.8333, 1.0, 0.419], ["Ga", 0.6667, 0.1667, 0.419], ["Ga", 0.8333, 0.5, 0.419], ["Ga", 0.0, 0.8333, 0.419], ["Ga", 1.0, 0.3333, 0.419], ["N", 0.0, 0.5, 0.4058], ["N", 0.1667, 0.8333, 0.4058], ["N", 0.0, 0.0, 0.4058], ["N", 0.1667, 0.3333, 0.4058], ["N", 0.3333, 0.6667, 0.4058], ["N", 0.3333, 0.1667, 0.4058], ["N", 0.5, 0.5, 0.4058], ["N", 0.6667, 0.8333, 0.4058], ["N", 0.5, 0.0, 0.4058], ["N", 0.6667, 0.3333, 0.4058], ["N", 0.8333, 0.6667, 0.4058], ["N", 0.8333, 0.1667, 0.4058], ["Ga", 0.0, 0.5, 0.3653], ["Ga", 0.1667, 0.8333, 0.3653], ["Ga", 0.0, 0.0, 0.3653], ["Ga", 0.1667, 0.3333, 0.3653], ["Ga", 0.3333, 0.6667, 0.3653], ["Ga", 0.3333, 0.1667, 0.3653], ["Ga", 0.5, 0.5, 0.3653], ["Ga", 0.6667, 0.8333, 0.3653], ["Ga", 0.5, 0.0, 0.3653], ["Ga", 0.6667, 0.3333, 0.3653], ["Ga", 0.8333, 0.6667, 0.3653], ["Ga", 0.8333, 0.1667, 0.3653], ["N", 0.1667, 0.6667, 0.3521], ["N", 0.3333, 1.0, 0.3521], ["N", 0.1667, 0.1667, 0.3521], ["N", 0.3333, 0.5, 0.3521], ["N", 0.5, 0.8333, 0.3521], ["N", 0.5, 0.3333, 0.3521], ["N", 0.6667, 0.6667, 0.3521], ["N", 0.8333, 1.0, 0.3521], ["N", 0.6667, 0.1667, 0.3521], ["N", 0.8333, 0.5, 0.3521], ["N", 0.0, 0.8333, 0.3521], ["N", 1.0, 0.3333, 0.3521], ["H", 0.3333, 1.0, 0.331], ["H", 0.1667, 0.1667, 0.331], ["H", 0.3333, 0.5, 0.331], ["H", 0.5, 0.8333, 0.331], ["H", 0.6667, 0.6667, 0.331], ["H", 0.6667, 0.1667, 0.331], ["H", 0.8333, 0.5, 0.331], ["H", 0.0, 0.8333, 0.331], ["H", 1.0, 0.3333, 0.331], ["Ga", 0.0011, 0.5011, 0.0027], ["Ga", 0.1748, 0.8455, 0.9999], ["Ga", 0.9928, 0.9931, 0.9981], ["Ga", 0.1672, 0.3306, 0.0006], ["Ga", 0.3309, 0.6672, 0.9977], ["Ga", 0.3322, 0.1694, 0.0011], ["Ga", 0.5023, 0.5008, 0.0069], ["Ga", 0.6628, 0.8274, 0.9955], ["Ga", 0.511, 0.9964, 0.9998], ["Ga", 0.6587, 0.3246, 0.0017], ["Ga", 0.8408, 0.6632, 0.9989], ["Ga", 0.8337, 0.1687, 0.0006], ["N", 0.1683, 0.6721, 0.013], ["N", 0.3455, 0.0073, 0.0132], ["N", 0.1602, 0.1611, 0.0133], ["N", 0.3335, 0.5006, 0.0126], ["N", 0.4999, 0.8254, 0.0127], ["N", 0.4976, 0.3336, 0.0153], ["N", 0.6729, 0.6672, 0.0121], ["N", 0.8272, 0.9959, 0.0116], ["N", 0.669, 0.1648, 0.0146], ["N", 0.8295, 0.4938, 0.0137], ["N", 0.0016, 0.8332, 0.013], ["N", 0.0028, 0.3337, 0.0146], ["Ga", 0.1676, 0.6684, 0.0533], ["Ga", 0.3357, 0.0009, 0.0534], ["Ga", 0.1648, 0.1652, 0.0534], ["Ga", 0.3314, 0.5004, 0.0539], ["Ga", 0.5004, 0.8322, 0.0529], ["Ga", 0.4996, 0.332, 0.0551], ["Ga", 0.67, 0.6697, 0.0535], ["Ga", 0.8322, 0.9991, 0.0525], ["Ga", 0.6669, 0.1658, 0.0541], ["Ga", 0.8327, 0.4994, 0.0538], ["Ga", 0.0007, 0.8339, 0.0532], ["Ga", 0.9997, 0.3327, 0.0542], ["N", 0.0, 0.5, 0.0669], ["N", 0.1667, 0.8333, 0.0669], ["N", 0.0, 0.0, 0.0669], ["N", 0.1667, 0.3333, 0.0669], ["N", 0.3333, 0.6667, 0.0669], ["N", 0.3333, 0.1667, 0.0669], ["N", 0.5, 0.5, 0.0669], ["N", 0.6667, 0.8333, 0.0669], ["N", 0.5, 0.0, 0.0669], ["N", 0.6667, 0.3333, 0.0669], ["N", 0.8333, 0.6667, 0.0669], ["N", 0.8333, 0.1667, 0.0669], ["Ga", 0.0, 0.5, 0.1074], ["Ga", 0.1667, 0.8333, 0.1074], ["Ga", 0.0, 0.0, 0.1074], ["Ga", 0.1667, 0.3333, 0.1074], ["Ga", 0.3333, 0.6667, 0.1074], ["Ga", 0.3333, 0.1667, 0.1074], ["Ga", 0.5, 0.5, 0.1074], ["Ga", 0.6667, 0.8333, 0.1074], ["Ga", 0.5, 0.0, 0.1074], ["Ga", 0.6667, 0.3333, 0.1074], ["Ga", 0.8333, 0.6667, 0.1074], ["Ga", 0.8333, 0.1667, 0.1074], ["N", 0.1667, 0.6667, 0.1206], ["N", 0.3333, 1.0, 0.1206], ["N", 0.1667, 0.1667, 0.1206], ["N", 0.3333, 0.5, 0.1206], ["N", 0.5, 0.8333, 0.1206], ["N", 0.5, 0.3333, 0.1206], ["N", 0.6667, 0.6667, 0.1206], ["N", 0.8333, 1.0, 0.1206], ["N", 0.6667, 0.1667, 0.1206], ["N", 0.8333, 0.5, 0.1206], ["N", 0.0, 0.8333, 0.1206], ["N", 1.0, 0.3333, 0.1206], ["Ga", 0.1667, 0.6667, 0.1611], ["Ga", 0.3333, 1.0, 0.1611], ["Ga", 0.1667, 0.1667, 0.1611], ["Ga", 0.3333, 0.5, 0.1611], ["Ga", 0.5, 0.8333, 0.1611], ["Ga", 0.5, 0.3333, 0.1611], ["Ga", 0.6667, 0.6667, 0.1611], ["Ga", 0.8333, 1.0, 0.1611], ["Ga", 0.6667, 0.1667, 0.1611], ["Ga", 0.8333, 0.5, 0.1611], ["Ga", 0.0, 0.8333, 0.1611], ["Ga", 1.0, 0.3333, 0.1611], ["N", 0.0, 0.5, 0.1743], ["N", 0.1667, 0.8333, 0.1743], ["N", 0.0, 0.0, 0.1743], ["N", 0.1667, 0.3333, 0.1743], ["N", 0.3333, 0.6667, 0.1743], ["N", 0.3333, 0.1667, 0.1743], ["N", 0.5, 0.5, 0.1743], ["N", 0.6667, 0.8333, 0.1743], ["N", 0.5, 0.0, 0.1743], ["N", 0.6667, 0.3333, 0.1743], ["N", 0.8333, 0.6667, 0.1743], ["N", 0.8333, 0.1667, 0.1743], ["Ga", 0.0, 0.5, 0.2148], ["Ga", 0.1667, 0.8333, 0.2148], ["Ga", 0.0, 0.0, 0.2148], ["Ga", 0.1667, 0.3333, 0.2148], ["Ga", 0.3333, 0.6667, 0.2148], ["Ga", 0.3333, 0.1667, 0.2148], ["Ga", 0.5, 0.5, 0.2148], ["Ga", 0.6667, 0.8333, 0.2148], ["Ga", 0.5, 0.0, 0.2148], ["Ga", 0.6667, 0.3333, 0.2148], ["Ga", 0.8333, 0.6667, 0.2148], ["Ga", 0.8333, 0.1667, 0.2148], ["N", 0.1667, 0.6667, 0.228], ["N", 0.3333, 1.0, 0.228], ["N", 0.1667, 0.1667, 0.228], ["N", 0.3333, 0.5, 0.228], ["N", 0.5, 0.8333, 0.228], ["N", 0.5, 0.3333, 0.228], ["N", 0.6667, 0.6667, 0.228], ["N", 0.8333, 1.0, 0.228], ["N", 0.6667, 0.1667, 0.228], ["N", 0.8333, 0.5, 0.228], ["N", 0.0, 0.8333, 0.228], ["N", 1.0, 0.3333, 0.228], ["H", 0.3333, 1.0, 0.2491], ["H", 0.1667, 0.1667, 0.2491], ["H", 0.3333, 0.5, 0.2491], ["H", 0.5, 0.8333, 0.2491], ["H", 0.6667, 0.6667, 0.2491], ["H", 0.6667, 0.1667, 0.2491], ["H", 0.8333, 0.5, 0.2491], ["H", 0.0, 0.8333, 0.2491], ["H", 1.0, 0.3333, 0.2491], ["La", 0.5197, 0.1864, 0.7382], ["O", 0.0711, 0.0851, 0.718], ["O", 0.3094, 0.1415, 0.9033], ["O", 0.6748, 0.3299, 0.6157], ["Be", 0.9522, 0.5529, 0.7889], ["La", 0.1947, 0.5026, 0.767], ["O", 0.8214, 0.7531, 0.8514], ["O", 0.5538, 0.9947, 0.9627], ["La", 0.8703, 0.2342, 0.737], ["O", 0.5206, 0.0368, 0.6142], ["O", 0.0304, 0.7919, 0.9031], ["O", 0.6872, 0.1694, 0.8064], ["O", 0.2659, 0.007, 0.747], ["O", 0.4275, 0.4755, 0.6721], ["Be", 0.7016, 0.2365, 0.8801], ["O", 0.1949, 0.6567, 0.8009], ["O", 0.7231, 0.6932, 0.7366], ["O", 0.1173, 0.3022, 0.7933], ["O", 0.9484, 0.4225, 0.7754], ["La", 0.4584, 0.7056, 0.9233], ["O", 0.9619, 0.1393, 0.9072], ["O", 0.0068, 0.483, 0.9646], ["O", 0.4115, 0.197, 0.6989], ["O", 0.9852, 0.4854, 0.9049], ["La", 0.2366, 0.9232, 0.8768], ["O", 0.7634, 0.3358, 0.7142], ["O", 0.6852, 0.8546, 0.9], ["Be", 0.7887, 0.4891, 0.6264], ["O", 0.2615, 0.8725, 0.6647], ["Be", 0.0984, 0.5342, 0.6968], ["La", 0.1096, 0.3839, 0.8852], ["O", 0.6876, 0.3443, 0.862], ["O", 0.8689, 0.0323, 0.7598], ["O", 0.3661, 0.7263, 0.8398], ["La", 0.1997, 0.9976, 0.6962], ["O", 0.6323, 0.0579, 0.7418], ["La", 0.2479, 0.2133, 0.8268], ["La", 0.829, 0.7741, 0.9284], ["O", 0.3546, 0.4872, 0.8995], ["O", 0.0776, 0.496, 0.8482], ["O", 0.8037, 0.1719, 0.6201], ["O", 0.3708, 0.081, 0.8398], ["O", 0.208, 0.8863, 0.963], ["La", 0.6639, 0.6638, 0.6522], ["La", 0.4805, 0.9027, 0.6522], ["Be", 0.6549, 0.1728, 0.6257], ["O", 0.6124, 0.2918, 0.9654], ["O", 0.9706, 0.9749, 0.9603], ["Be", 0.0092, 0.3448, 0.9616], ["O", 0.6402, 0.207, 0.9102], ["O", 0.135, 0.2739, 0.6167], ["O", 0.4384, 0.6625, 0.7884], ["O", 0.747, 0.4896, 0.6587], ["O", 0.9549, 0.509, 0.6214], ["O", 0.4571, 0.4072, 0.8454], ["La", 0.2208, 0.8846, 0.7894], ["La", 0.1445, 0.1543, 0.9358], ["La", 0.4833, 0.2906, 0.6536], ["La", 0.5195, 0.5167, 0.7604], ["La", 0.8713, 0.7604, 0.8054], ["O", 0.9876, 0.6881, 0.7718], ["La", 0.5367, 0.6518, 0.8375], ["O", 0.3429, 0.8427, 0.9094], ["O", 0.348, 0.7054, 0.619], ["La", 0.5428, 0.0094, 0.8385], ["O", 0.0502, 0.2083, 0.8503], ["O", 0.8608, 0.2151, 0.9628], ["O", 0.3905, 0.27, 0.788], ["O", 0.6524, 0.7916, 0.9579], ["O", 0.6215, 0.1602, 0.6585], ["La", 0.5007, 0.3667, 0.8892], ["La", 0.9081, 0.5879, 0.8666], ["O", 0.5023, 0.5008, 0.6187], ["La", 0.2884, 0.4879, 0.6366], ["Be", 0.1765, 0.1483, 0.6287], ["La", 0.1344, 0.6957, 0.9369], ["O", 0.2893, 0.3756, 0.742], ["O", 0.8193, 0.6439, 0.617], ["La", 0.6416, 0.9253, 0.7768], ["O", 0.4341, 0.8981, 0.7963], ["O", 0.0919, 0.4554, 0.7234], ["La", 0.6159, 0.3555, 0.812], ["O", 0.1234, 0.7568, 0.8437], ["O", 0.0378, 0.9997, 0.6178], ["La", 0.8545, 0.9876, 0.8639], ["O", 0.7116, 0.5429, 0.9084], ["O", 0.1397, 0.3312, 0.9627], ["O", 0.1814, 0.1608, 0.6618], ["O", 0.0893, 0.9896, 0.8039], ["La", 0.7384, 0.0567, 0.9276], ["O", 0.7474, 0.1345, 0.8685], ["O", 0.1386, 0.4805, 0.6711], ["La", 0.8854, 0.0386, 0.6457], ["La", 0.8497, 0.5651, 0.7306], ["La", 0.1977, 0.3217, 0.6967], ["La", 0.0289, 0.7193, 0.6513], ["La", 0.4271, 0.0806, 0.9414], ["O", 0.3233, 0.1758, 0.6172], ["La", 0.8234, 0.9089, 0.7122], ["O", 0.8645, 0.6454, 0.9617], ["O", 0.9082, 0.177, 0.6888], ["O", 0.639, 0.5903, 0.8029], ["La", 0.9312, 0.3012, 0.8188], ["La", 0.1432, 0.1405, 0.7625], ["O", 0.0114, 0.6067, 0.6931], ["Be", 0.3634, 0.7341, 0.8058], ["O", 0.8644, 0.5301, 0.8158], ["O", 0.9215, 0.8306, 0.6767], ["O", 0.6697, 0.8657, 0.6756], ["O", 0.6901, 0.9008, 0.8258], ["Be", 0.1825, 0.6524, 0.8352], ["O", 0.6533, 0.4102, 0.7595], ["O", 0.3263, 0.1946, 0.9642], ["La", 0.8498, 0.339, 0.6678], ["O", 0.6895, 0.8458, 0.62], ["O", 0.3174, 0.6629, 0.9601], ["La", 0.7912, 0.422, 0.9376]]}, "definitions": "The barrier for holes is the channel's valence edge less the insulator's, and that for electrons is the insulator's conduction edge less the channel's. By our own rule, the glass's valence edge passes over one filled level for every 20 anions, which in oxides usually puts it 0.2 to 0.7 eV under the highest, and with nitrogen can put it further. Its conduction edge passes over up to as many empty levels that are spread over fewer than ten atoms.", "run_times": ["r²SCAN and HSE06 on the channel's crystal (4 atoms): 11 s on 16 vCPUs (Intel Xeon).", "melt, quench and vibrations of the glass with PET-MAD, 6 runs (96 atoms): 1,559 to 2,398 s each on 4 vCPUs (AMD EPYC).", "r²SCAN relaxation of the glass in the DFT code, 6 runs (96 atoms): 263 to 1,312 s each on 16 vCPUs (Intel Xeon).", "levels of the glass in the DFT code, once with HSE06 and twice with dielectric-dependent PBE0, 6 runs (96 atoms): 370 to 572 s each on 16 vCPUs (Intel Xeon).", "melt and quench of the insulator on the channel with PET-MAD, 10 runs (285 atoms): 829 to 1,765 s each on 16 vCPUs (AMD EPYC, Intel Xeon).", "r²SCAN relaxation of the stack in the DFT code, 10 runs (375 atoms): 429 to 1,520 s each on 16 vCPUs (Intel Xeon)."]}